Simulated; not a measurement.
{"formula": "MgIrO4", "space_group": "P2_1/c", "property": "magnetic moments under pressure", "method": {"name": "r²SCAN, from cells of slightly less and more volume with the shape and atoms relaxed, at 0 K", "program": "dft", "known_error": "In our tests of r²SCAN on three strongly magnetic metals, the net moment's fall with pressure was within 12% of the measured one in two of them, but three times too small in YFe₂, and in 29 crystals whose d ln m/d ln V was 1 or more, another meta-GGA found no magnetic order in half, and typically differed by a factor of two in the rest."}, "notes": ["The values leave out spin–orbit coupling.", "The remaining notes are on the crystal's structure and ground state.", "Without a U, r²SCAN can turn an insulating oxide or halide with moments into a metal.", "The magnetic orders were compared without spin–orbit coupling, which is strong on Ir, and can change which is lowest.", "r²SCAN can give a metal moments that are too large, or that the real one lacks, and can choose the wrong order."], "structure": {"cell": {"a": 5.598, "b": 4.62, "c": 5.443, "beta": 112.76}, "sites": [["Mg", "2a", 0, 0, 0], ["Ir", "2d", 0.5, 0, 0.5], ["O", "4e", 0.1793, 0.1867, 0.3731], ["O", "4e", 0.3561, 0.7096, 0.664]], "relaxed_in": "r²SCAN", "starting_structure": "a calculated one from the Open Quantum Materials Database"}, "values": {"log_moment_slope_with_log_volume": 1.1, "hydrostatic_bulk_modulus_GPa": 167}, "ground_state": {"method": "r²SCAN", "program": "dft", "energy_above_hull_meV_per_atom": 53, "magnetic_order": "antiferromagnetic"}, "notes_on_the_results": {"notes": ["With 2% less and more volume (steps of 0.02 in ln V), and the shape and atoms relaxed, in the same magnetic order, the pressure changes by +3.50 and −3.19 GPa, which is a bulk modulus of 167 GPa. Each 1% of volume changes a by 0.34%, b by 0.41% and c by 0.23%, and the angles too.", "The integral of the spin density's size, which is 0.37 μB per atom, changes by −2.17% when squeezed and by +2.22% when stretched, so d ln m/d ln V is 1.10.", "The remaining notes are on the crystal's structure and ground state.", "Spin–orbit coupling takes the ground state's density of states at the Fermi level from 0.10 to 0.13 per eV per atom."]}, "run_times": {"this_property": ["r²SCAN relaxation in a fixed cell, 9 runs (24 atoms, 360 k-points, spin-polarised): from 22 s (1 step) to 67 s (5 steps) on 16 vCPUs (AMD EPYC), summing to 7.0 min."]}}